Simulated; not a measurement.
{"formula": "Zr2TiNiPd3As4", "space_group": "Pm", "property": "relaxed structure and formation energy", "method": {"name": "r²SCAN", "program": "dft", "known_error": "On compounds other than oxides and halides in our tests, it missed measured formation enthalpies by 0.06 eV per atom and volumes by 1.6% on average. Its competing phases and elements may have used any of our builds. Put on one zero, their energies agreed within 0.13 meV per atom in nine of ten, but about one magnetic run in fifty ended in another state."}, "notes": ["A learned potential took the relaxation's first steps, and DFT finished it. No distortion of lower symmetry was looked for, except any that an order of spins or orbitals brings, so the crystal may be unstable against one.", "The hull is built from a list of measured and predicted phases of these elements, in the same method. Most of those were relaxed by a learned potential and then loosely by DFT, which in a few left the potential's cell as it was.", "In our tests the cohesive energies of 22 transition metals missed by 0.4 eV per atom on average, and a compound carries its elements' errors in proportion.", "The states at the Fermi level are averaged over about 0.1 eV.", "A label such as Zr1 counts that element's sites, in the structure's order.", "The formation energy is relative to ω-Zr (lower in r²SCAN than its usual form), ω-Ti (lower in r²SCAN than its usual form), ferromagnetic fcc Ni, fcc Pd (ferromagnetic in r²SCAN, unlike the real metal; the moments lower that metal by about 10 meV per Pd atom) and black As (not its usual form).", "Our list of phases has no other structure of this formula, so none was compared."], "values": {"formation_energy_eV_per_atom": -0.826, "energy_above_hull_meV_per_atom": 50, "cohesive_energy_eV_per_atom": 4.87, "band_gap_eV": 0.0, "states_at_fermi_level_per_eV_per_atom": 0.14, "unenhanced_sommerfeld_coefficient_mJ_per_K2_per_mol_of_atoms": 0.33, "density_g_per_cm3": 7.91, "volume_Å3_per_atom": 17.33, "magnetic_order": "none", "dimensions_of_bonding": 3, "is_polar": true, "nearest_neighbours_Å": {"Ni–As": 2.4, "Pd–As": 2.43, "Zr–As": 2.66, "Ti–As": 2.7}, "neighbours": {"Zr1": "5 As (1 at 2.66, 2 at 2.67 and 2 at 2.81 Å), 2 Ni at 2.99 Å, 4 Pd (2 at 3.00, 1 at 3.01 and 1 at 3.30 Å) and 2 Zr at 3.39 and 3.47 Å [1 more As at 3.73 Å]", "Zr2": "5 As (1 at 2.69, 2 at 2.76 and 2 at 2.78 Å), 2 Ni at 2.97 Å, 4 Pd (1 at 2.98, 2 at 2.99 and 1 at 3.20 Å), 2 Zr at 3.39 and 3.47 Å and 2 Ti at 3.41 Å", "Ti": "5 As (2 at 2.70, 1 at 2.78 and 2 at 2.79 Å), 5 Pd (1 at 2.89, 2 at 2.91 and 2 at 3.06 Å), 1 Ni at 3.04 Å and 2 Zr at 3.41 Å", "Ni": "4 As (2 at 2.40, 1 at 2.46 and 1 at 2.62 Å), 2 Pd at 2.89 Å, 4 Zr (2 at 2.97 and 2 at 2.99 Å) and 1 Ti at 3.04 Å [NiAs₄ tetrahedron, angles 95 to 118°]", "Pd1": "4 As (1 at 2.47, 2 at 2.58 and 1 at 2.68 Å), 2 Pd at 2.79 Å, 2 Ti at 2.91 Å and 2 Zr at 2.98 and 3.30 Å [PdAs₄ tetrahedron, angles 95 to 118°]", "Pd2": "4 As (1 at 2.43, 2 at 2.46 and 1 at 2.56 Å), 2 Ni at 2.89 Å, 2 Zr at 3.01 and 3.20 Å and 2 Ti at 3.06 Å [PdAs₄ tetrahedron, angles 100 to 117°]", "Pd3": "4 As (2 at 2.54, 1 at 2.55 and 1 at 2.69 Å), 2 Pd at 2.79 Å, 1 Ti at 2.89 Å and 4 Zr (2 at 2.99 and 2 at 3.00 Å) [PdAs₄ tetrahedron, angles 95 to 116°]", "As1": "2 Ni at 2.40 Å, 2 Pd at 2.47 and 2.56 Å, 1 Zr at 2.69 Å and 2 Ti at 2.70 Å", "As2": "4 Pd (1 at 2.43, 2 at 2.54 and 1 at 2.68 Å), 1 Zr at 2.66 Å and 2 Ti at 2.79 Å", "As3": "1 Ni at 2.46 Å, 3 Pd (2 at 2.58 and 1 at 2.69 Å) and 4 Zr (2 at 2.67 and 2 at 2.78 Å)", "As4": "3 Pd (2 at 2.46 and 1 at 2.55 Å), 1 Ni at 2.62 Å, 4 Zr (2 at 2.76 and 2 at 2.81 Å) and 1 Ti at 2.78 Å"}, "shortest_distances_of_other_pairs_Å": {"Ti–Ti": 3.83, "Ni–Ni": 3.83}, "lowest_mixture_of_other_formulas": [{"formula": "Zr3Pd4As4", "space_group": "Pm", "share_of_atoms": 0.667, "formation_energy_eV_per_atom": -0.934, "structure_is_from": "OQMD"}, {"formula": "Ti3Ni4As4", "space_group": "Pm", "share_of_atoms": 0.167, "formation_energy_eV_per_atom": -0.76, "structure_is_from": "OQMD"}, {"formula": "Ti3Ni2Pd2As4", "space_group": "Pm", "share_of_atoms": 0.167, "formation_energy_eV_per_atom": -0.757, "structure_is_from": "OQMD"}], "energy_above_that_mixture_meV_per_atom": 50}, "structure": {"cell": {"a": 6.564, "b": 3.835, "c": 7.579, "beta": 92}, "sites": [["Zr", "1a", 0, 0, 0], ["Zr", "1a", 0.499, 0, 0.1336], ["Ti", "1b", 0.5683, 0.5, 0.5029], ["Ni", "1b", 0.1906, 0.5, 0.2593], ["Pd", "1a", 0.3985, 0, 0.7473], ["Pd", "1a", 0.9007, 0, 0.3844], ["Pd", "1b", 0.6732, 0.5, 0.8762], ["As", "1a", 0.2887, 0, 0.4324], ["As", "1a", 0.7982, 0, 0.6888], ["As", "1b", 0.2741, 0.5, 0.9448], ["As", "1b", 0.7952, 0.5, 0.1995]], "relaxed_in": "r²SCAN", "before_relaxation": {"source": "a calculated one from the Open Quantum Materials Database", "space_group": "Pm", "cell": {"a": 6.585, "b": 3.859, "c": 7.643, "beta": 91.81}, "sites": [["Zr", "1a", 0, 0, 0], ["Zr", "1a", 0.4971, 0, 0.134], ["Ti", "1b", 0.5657, 0.5, 0.4998], ["Ni", "1b", 0.188, 0.5, 0.2596], ["Pd", "1a", 0.3973, 0, 0.7458], ["Pd", "1a", 0.8965, 0, 0.3834], ["Pd", "1b", 0.6739, 0.5, 0.8728], ["As", "1a", 0.2866, 0, 0.4327], ["As", "1a", 0.8, 0, 0.6874], ["As", "1b", 0.2753, 0.5, 0.9438], ["As", "1b", 0.7937, 0.5, 0.1963]]}}, "notes_on_the_results": {"notes": ["Through its 5 As, Zr1 shares edges with 4 Zr, 2 Ni and 4 Pd, and corners with 4 Zr (Zr–As–Zr 136 to 140°), 4 Ti and 8 Pd. Through its 5 As, Zr2 shares edges with 4 Zr, 2 Ti, 2 Ni and 4 Pd, and corners with 4 Zr (Zr–As–Zr 136 to 140°), 2 Ni and 6 Pd. Through its 5 As, Ti shares edges with 2 Zr, 2 Ti, 1 Ni and 5 Pd, and corners with 4 Zr, 3 Ni and 5 Pd. Through its 4 As, Ni shares edges with 4 Zr, 1 Ti and 2 Pd, and corners with 2 Zr, 3 Ti, 2 Ni (Ni–As–Ni 106°) and 6 Pd. Through its 4 As, Pd1 shares edges with 2 Zr, 2 Ti and 2 Pd, and corners with 6 Zr, 4 Ni and 4 Pd (Pd–As–Pd 96 to 118°). Through its 4 As, Pd2 shares edges with 2 Zr, 2 Ti and 2 Ni, and corners with 6 Zr, 2 Ti and 8 Pd (Pd–As–Pd 102 to 130°). Through its 4 As, Pd3 shares edges with 4 Zr, 1 Ti and 2 Pd, and corners with 2 Zr, 3 Ti, 2 Ni and 6 Pd (Pd–As–Pd 98 to 130°).", "No lower state came from starting with parallel or opposed spins.", "It has no gap, as the valence and conduction bands overlap, by at least 0.35 eV."]}, "run_times": {"relaxation_and_ground_state": ["The learned potential PET-OMat, first guess at the structure, which DFT may not use (11 atoms): 8 s on 4 vCPUs (AMD EPYC).", "r²SCAN single point, 5 runs (11 atoms): from 12 s (168 k-points, light settings) to 16 s (54 k-points, spin-polarised) on 4 vCPUs (AMD EPYC), summing to 69 s.", "r²SCAN single point, 8 runs: from 9 s (11 atoms, 168 k-points, spin-polarised, light settings) to 24 s (22 atoms, 96 k-points, spin-polarised, light settings) on 16 vCPUs, summing to 2.1 min.", "r²SCAN relaxation (11 atoms, 210 k-points, 6 steps): 20 s on 16 vCPUs (AMD EPYC).", "r²SCAN single point with band energies, 3 runs (11 atoms, 240 k-points): from 8 s (bands at 34 k-points) to 34 s (bands at 1,108 k-points) on 16 vCPUs (AMD EPYC), summing to 61 s.", "r²SCAN single point with band energies (11 atoms, 240 k-points, bands at 15 k-points): 19 s on 4 vCPUs (AMD EPYC).", "Together these used 62 vCPU-minutes."]}}